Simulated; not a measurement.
{"formula": "Ba2BiAlSe5", "space_group": "Cmc2_1", "property": "band gap", "method": {"name": "HSE06, without phonons or spin–orbit coupling, but for the values that name the coupling", "program": "dft", "known_error": "In our tests on 56 compounds of Tl, Pb or Bi, HSE06 without spin–orbit coupling missed the measured gap by 0.5 eV on average, and was usually too wide."}, "notes": ["HSE06's band edges were sought on its k-mesh, at points where the ground state's bands lie at or near their edges, and where its own levels pointed to a narrower gap. So a place that symmetry doesn't fix is usually taken from those bands, and is only rough.", "The change that spin–orbit coupling makes to the gap is from HSE06 made self-consistent with it.", "In our tests on 16 gaps under 4 eV, HSE06 with the coupling was 0.2 eV narrower than measured on average, and it can be 1 eV narrower in an ionic crystal.", "Coordinates of k are in the reciprocal axes of the conventional cell."], "structure": {"cell": {"a": 4.224, "b": 18.726, "c": 13.491}, "sites": [["Ba", "4a", 0, 0.1154, 0], ["Ba", "4a", 0, 0.1285, 0.3563], ["Bi", "4a", 0, 0.2039, 0.6538], ["Al", "4a", 0, 0.4461, 0.2657], ["Se", "4a", 0, 0.0299, 0.6722], ["Se", "4a", 0, 0.2911, 0.0091], ["Se", "4a", 0, 0.321, 0.3117], ["Se", "4a", 0, 0.3488, 0.6764], ["Se", "4a", 0, 0.4944, 0.9188]], "relaxed_in": "r²SCAN+rVV10", "starting_structure": "a calculated one from the Alexandria database"}, "values": {"band_gap_eV": 2.35, "gap_type": "indirect", "valence_top_at": "near k = (0.23, 0.92, 0)", "conduction_bottom_at": "Γ", "least_direct_gap_eV": 2.58, "least_direct_gap_at": "near k = (0, 0.67, 0)", "band_gap_with_spin_orbit_eV": 1.85, "least_direct_gap_with_spin_orbit_eV": 2.03}, "ground_state": {"method": "r²SCAN+rVV10", "program": "dft", "energy_above_hull_meV_per_atom": 0, "band_gap_eV": 2.03, "band_gap_with_spin_orbit_eV": 1.58, "magnetic_order": "none"}, "run_times": {"this_property": ["HSE06 single point with band energies (18 atoms, 20 k-points, bands at 5 k-points): 54 s on 32 vCPUs (AMD EPYC).", "HSE06 single point with band energies (18 atoms, 10 k-points, bands at 4 k-points): 48 s on 16 vCPUs (AMD EPYC).", "HSE06+SOC single point with band energies (18 atoms, 10 k-points, bands at 4 k-points): 5.1 min on 32 vCPUs (AMD EPYC).", "Together these used 3.4 vCPU-hours."]}}